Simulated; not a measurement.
{"formula": "K2PbCr2O8", "space_group": "R-3m", "property": "band gap under pressure", "method": {"name": "r²SCAN, from cells of slightly less and more volume with the shape and atoms relaxed, at 0 K", "program": "dft", "known_error": "In our tests of r²SCAN on nine mostly stiff crystals without moments, the gap's dE/d ln V was on average 1.0 eV from the measured one and its dE/dP 7 meV per GPa, though a soft crystal's error per GPa can be many times that."}, "notes": ["The slopes leave out spin–orbit coupling, which can change them.", "The remaining notes are on the crystal's structure and ground state.", "In a chromate or an alkali metal's vanadate, the gap in r²SCAN can be too wide, as four were by 15 to 23% in our tests.", "With spin–orbit coupling a gap in r²SCAN is usually too narrow, so it needn't be nearer the real one than the gap without."], "caution": "Some of these results are doubtful; see the notes after them.", "values": {"gap_slope_with_pressure_meV_per_GPa": 5.4, "gap_slope_with_log_volume_eV": -0.25, "least_direct_gap_slope_with_log_volume_eV": 1.69, "hydrostatic_bulk_modulus_GPa": 45.8}, "structure": {"cell": {"a": 5.693, "c": 20.885}, "sites": [["K", "6c", 0, 0, 0.1983], ["Pb", "3a", 0, 0, 0], ["Cr", "6c", 0, 0, 0.4006], ["O", "6c", 0, 0, 0.3231], ["O", "18h", 0.1584, 0.8416, 0.5739]], "relaxed_in": "r²SCAN", "starting_structure": "a calculated one from the Materials Cloud three-dimensional crystals database, as copied in the data set Massive Atomic Diversity"}, "ground_state": {"method": "r²SCAN", "program": "dft", "energy_above_hull_meV_per_atom": 0, "band_gap_eV": 2.65, "band_gap_with_spin_orbit_eV": 2.48, "magnetic_order": "none"}, "notes_on_the_results": {"notes": ["With 2% less and more volume (steps of 0.02 in ln V), and the shape and atoms relaxed, the pressure changes by +0.97 and −0.86 GPa, which is a bulk modulus of 45.8 GPa. Each 1% of volume changes a by 0.38% and c by 0.25%.", "The r²SCAN gap changes by +5 meV when squeezed and by −5 meV when stretched, so dE/d ln V is −0.25 eV and dE/dP is 5.4 meV per GPa.", "The least direct gap changes by −34 meV when squeezed and by +34 meV when stretched, so its dE/d ln V is 1.69 eV and its dE/dP is −36.8 meV per GPa.", "A slope of under 1 eV in the volume is within the method's error, so even its sign is unsure."]}, "run_times": {"this_property": ["r²SCAN relaxation in a fixed cell, 5 runs (13 atoms, 196 k-points): from 6 s (1 step) to 14 s (5 steps) on 16 vCPUs, summing to 48 s.", "r²SCAN single point with band energies, 3 runs (13 atoms, 4×4×4 k-mesh, bands at 28 k-points): 11 to 12 s each on 4 vCPUs (AMD EPYC), summing to 35 s.", "Together these used 15 vCPU-minutes."]}}